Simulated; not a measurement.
{"formula": "C13H10N2O6S", "space_group": "P-1", "property": "orbital make-up of the electronic states", "method": {"name": "r²SCAN+rVV10, with Löwdin's projections of the states", "program": "our DFT code", "known_error": "In our tests on 61 crystals, our DFT code and VASP agreed within 0.05 eV on a centre and 1 point on a share nine times in ten, but another choice of orbitals often changes a share by 10 to 60% of itself, and typically moves a centre by 0.1 eV, or by 0.3 for an early metal's d and 0.7 for a metal's p."}, "notes": ["Our DFT code projects the states on free atoms' orbitals, made orthogonal by Löwdin's method, and our own script averages over energy, so counts and shares are approximate.", "A shell's centre is the mean energy of the middle 80% of its filled states, over all its element's atoms, and its marks are the means around their 10% and 90% points. Its count includes its share of the bonds, so a formally empty shell has one too.", "Energies are from the valence-band top, and states are counted down to −12 eV. A shell may have gaps between its marks, so its centre is a mean and needn't be a level. Weight in a distant band can pull a mark far out, and the centre too.", "The shares of the highest filled and the lowest empty state are means over any states that are degenerate with them. Those within 0.3 eV can differ, since a flatter band nearby can outweigh that state.", "The rest of the states lies in shells that aren't named, such as most elements' outer s, or in no orbital, as between the atoms.", "The remaining notes are on the crystal's structure and ground state.", "In a crystal of molecules, the gap in r²SCAN+rVV10 was typically 35 to 45% narrower than by G₀W₀ in our tests."], "caution": "Some of these results are doubtful; see the notes after them.", "structure": {"cell": {"a": 6.848, "b": 9.681, "c": 9.886, "alpha": 102.15, "beta": 100.42, "gamma": 98.68}, "sites": [["C", "2i", 0.0138, 0.0587, 0.3199], ["C", "2i", 0.0545, 0.2816, 0.4974], ["C", "2i", 0.0605, 0.8565, 0.5759], ["C", "2i", 0.1975, 0.1058, 0.2894], ["C", "2i", 0.1983, 0.3044, 0.9172], ["C", "2i", 0.2367, 0.3306, 0.4624], ["C", "2i", 0.2527, 0.9155, 0.5442], ["C", "2i", 0.2781, 0.388, 0.834], ["C", "2i", 0.308, 0.2429, 0.3602], ["C", "2i", 0.3195, 0.228, 0.9876], ["C", "2i", 0.4005, 0.6797, 0.1099], ["C", "2i", 0.4781, 0.3974, 0.8202], ["C", "2i", 0.4819, 0.7629, 0.0278], ["H", "2i", 0.0763, 0.0461, 0.7362], ["H", "2i", 0.0446, 0.3004, 0.9305], ["H", "2i", 0.1532, 0.6846, 0.3828], ["H", "2i", 0.2541, 0.0367, 0.2106], ["H", "2i", 0.2602, 0.1623, 0.0524], ["H", "2i", 0.2438, 0.6716, 0.1165], ["H", "2i", 0.3203, 0.4384, 0.5149], ["H", "2i", 0.4508, 0.2819, 0.3352], ["H", "2i", 0.4647, 0.0817, 0.5876], ["H", "2i", 0.4595, 0.5333, 0.2407], ["O", "2i", 0.0249, 0.4769, 0.1718], ["O", "2i", 0.1902, 0.8543, 0.9856], ["O", "2i", 0.2477, 0.5925, 0.7047], ["O", "2i", 0.3298, 0.8483, 0.4523], ["O", "2i", 0.3382, 0.0463, 0.6186], ["O", "2i", 0.4157, 0.8979, 0.8645], ["N", "2i", 0.0192, 0.6334, 0.3978], ["N", "2i", 0.353, 0.8438, 0.9535], ["S", "2i", 0.1188, 0.4842, 0.7448]], "relaxed_in": "r²SCAN+rVV10", "starting_structure": "a measured one from the Crystallography Open Database"}, "values": {"filled_shells": {"C 2p": {"electrons_per_atom": 2.7, "centre_eV": -4.92, "lower_mark_eV": -9.8, "upper_mark_eV": -1.1}, "H 1s": {"electrons_per_atom": 0.6, "centre_eV": -6.2, "lower_mark_eV": -10.3, "upper_mark_eV": -3.3}, "O 2p": {"electrons_per_atom": 4.6, "centre_eV": -3.92, "lower_mark_eV": -8.3, "upper_mark_eV": -1.6}, "N 2p": {"electrons_per_atom": 2.9, "centre_eV": -6.46, "lower_mark_eV": -10.1, "upper_mark_eV": -1.4}, "S 3p": {"electrons_per_atom": 1.5, "centre_eV": -7.51, "lower_mark_eV": -10.6, "upper_mark_eV": -4.4}}, "shares_within_0.3_eV_of_the_valence_band_top_percent": {"C 2p": 70, "N 2p": 22, "O 2p": 5, "S 3p": 1, "the rest": 2}, "shares_within_0.3_eV_of_the_conduction_band_bottom_percent": {"O 2p": 40, "C 2p": 33, "N 2p": 24, "S 3p": 1, "the rest": 3}, "shares_of_the_highest_filled_state_percent": {"C 2p": 71, "N 2p": 22, "O 2p": 3, "S 3p": 1, "the rest": 2}, "shares_of_the_lowest_empty_state_percent": {"O 2p": 41, "C 2p": 32, "N 2p": 23, "S 3p": 1, "the rest": 3}}, "ground_state": {"method": "r²SCAN+rVV10", "program": "our DFT code", "energy_above_hull_meV_per_atom": 337, "magnetic_order": "none"}, "notes_on_the_results": {"notes": ["What a shell has below the lowest energy that is counted, as in the 2s bands of N, O and F, is left out, so its count can be short. That limit may run through a band here, so the marks and centres of H 1s, N 2p and S 3p may depend on it.", "The remaining notes are on the crystal's structure and ground state.", "Its volume ends 7% smaller than in the measured structure from which it began. The calculation leaves out thermal and zero-point expansion."]}, "run_times": {"this_property": ["Our DFT code, r²SCAN+rVV10 single point with density of states (64 atoms, 36 k-points, 324-point k-mesh for the density of states): 4.6 min on 16 vCPUs (Intel Xeon)."]}}